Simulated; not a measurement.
{"material": "amorphous SiO₂/largely crystalline HfO₂ with an oxide layer of 50% Mg and 50% Tm, at 3.6×10¹⁴ cations/cm²", "family": "thinner and thicker dipole layers between amorphous silica and largely crystalline hafnia", "design": {"dopant": "Mg", "codopant": "Tm", "share": 50, "cations": 4}, "added_cations_1e14_per_cm2": {"Mg": 1.81, "Tm": 1.81}, "method": "Learned potentials made this structure. NEP89 quenched the two films, and PET-MAD relaxed them, and then, with every mass set to 25 u, melted the middle of the stack at 5000 K, held it at 3200 K for 4.5 ps, cooled it to 1400 K in 9 ps and then to 100 K, and relaxed it. r²SCAN in our DFT code at 500 eV (PAW, Γ point, dipole correction) then relaxed it for up to 12 steps, towards 0.12 eV/Å. Atoms tagged 0 stayed where the potentials put them, and those tagged 2 moved as one body. The undoped stacks' and crystalline oxides' values were calculated beforehand in our DFT code, with the same PAW files. A threshold shift is the vacuum step of a blank, which is the same stack with a layer of HfO₂, less this stack's. The learned potential is poor for open 4f shells, so it melted Lu in place of Tm, and only the DFT relaxation tells the two apart. There Tm is trivalent, with its 4f electrons held in the core, so their levels are left out of the gap. The blank's layer has as many cations as this one. What HSE06 adds to the blank is taken from a blank with eight. No cell was tested for whether bonds still join the silica to the hafnia.", "check_against_measurements": "At this dose the method failed its check. With La, Al and Y, mean shifts from the blank were 0.165 V off, where predicting no shift gives 0.166, though the three came out in the measured order. From the stack with no layer, which wasn't the check's zero, they were 0.05 V off. The measured values were interpolated or scaled from other doses, and the other elements and quantities are unchecked at this one. Measured with Mg alone, in other stacks: −0.2 V (Ritzenthaler et al., ICICDT 2015) and −0.5 V (Sato et al., VLSI Symposium 2008), both at unknown doses. No measured shift was compared for Tm.", "limits": "There is no silicon channel, gate metal or fixed charge, and the layer was put at the interface by hand. The potentials have no explicit long-range electrostatics. PET-MAD's energies favour large dipoles more than r²SCAN's do, so it probably exaggerates differences between layers. The slab's free faces can set its gap. The melt's height is fixed by an assumed volume for each oxide, which the added thickness mostly repeats.", "note": "This is one small glass. Its step scatters from glass to glass by 0.6 to 1.2 V, depending on the layer, so only the mean of many is a prediction. A state's shares are as our DFT code divides it among the atoms, and another division would give other shares.", "caution": "Some of these results are doubtful; see the notes after them.", "zero_of_the_shifts": "The blank only adds HfO₂ to HfO₂, which should shift nothing, yet its vacuum step lies 0.21 ± 0.05 V from that of the stack with no layer, for an unknown cause. So the zero of these shifts is unsure by about that much, and those from the blank were mostly more negative than the measured ones.", "threshold_shift_of_all_cells_V": {"mean": -0.26, "standard_error": 0.084, "cells": 127, "mean_from_the_stack_with_no_layer": -0.047}, "r2SCAN": {"vacuum_step_hafnia_less_silica_eV": -2.836, "slab_gap_eV": 3.069, "highest_filled_state_shares": {"O": 0.95, "Si": 0.04, "Hf": 0.0, "Mg": 0.02, "Tm": 0.0}, "lowest_empty_state_shares": {"O": 0.4, "Si": 0.0, "Hf": 0.6, "Mg": 0.0, "Tm": 0.0}, "threshold_shift_V": 0.88, "largest_force_left_eV_per_angstrom": 0.118, "dopants": {"Mg": {"effective_coordination_number": 3.93, "oxygen_bond_angstrom": 2.004, "share_of_its_oxygens_on_Si": 0.78, "share_of_its_oxygens_on_Hf": 0.33}, "Tm": {"effective_coordination_number": 4.68, "oxygen_bond_angstrom": 2.175, "share_of_its_oxygens_on_Si": 0.55, "share_of_its_oxygens_on_Hf": 0.64}}, "Si_O_Si_bridges": 41, "oxygens_on_one_Si": 14, "O_O_bonds": 0}, "structure_from_the_learned_potentials": {"cell_angstrom": [10.5, 10.5, 28.0], "elements": "O O O O O Si O Si O O O O Si O Si O Si O Si O O O O Si O Si Si Si O Si O O O Si O Si Si O Si Si O O Si O O Si O Si O O O O O O O Si Si O O O O Si O O O O O O Si O O Si O O O O Hf O Hf Hf Hf Hf O O O O O O O Hf O O O O O O Hf O Hf Hf O O O O O O Hf O O O O Hf O Hf O O O Hf O Hf O O O O Hf O O O O O Hf Hf Hf O O Hf Hf O O Hf O Hf Hf Hf O O Mg Tm Mg O Tm O O", "tags": "111010001010100110011111111010010001111111010010001100111010000001000010112111222221212221211121221211112122112121212222221122122212111112112112111111111", "positions_angstrom": [[5.035, 9.706, 10.51], [3.009, 7.959, 10.292], [5.401, 7.249, 11.38], [7.817, 4.798, 8.228], [0.708, 4.082, 12.335], [1.522, 1.25, 6.477], [5.402, 3.393, 7.971], [4.64, 0.647, 6.608], [7.89, 7.927, 12.327], [2.52, 8.545, 5.657], [4.12, 4.321, 10.078], [1.077, 5.396, 6.958], [4.331, 0.382, 9.641], [9.558, 6.74, 8.189], [8.636, 4.002, 7.072], [9.529, 1.031, 9.659], [4.282, 8.439, 11.278], [3.071, 0.876, 6.363], [10.462, 2.067, 8.83], [8.608, 0.354, 12.194], [9.538, 7.83, 15.442], [7.501, 6.704, 9.918], [5.285, 0.187, 14.81], [4.016, 4.023, 14.061], [9.087, 2.848, 11.429], [0.237, 8.152, 14.382], [6.488, 9.659, 15.24], [1.106, 8.886, 6.374], [5.417, 4.748, 13.777], [4.436, 5.568, 5.976], [0.708, 10.421, 5.914], [0.67, 3.111, 9.888], [4.964, 9.688, 5.974], [10.241, 6.297, 6.77], [1.336, 2.779, 5.871], [9.006, 10.477, 13.719], [6.689, 4.18, 12.903], [0.576, 1.104, 11.853], [4.508, 3.172, 11.177], [9.603, 1.273, 11.304], [7.382, 5.534, 12.326], [9.6, 5.186, 10.312], [2.011, 4.146, 6.504], [1.711, 8.028, 15.12], [1.316, 8.785, 8.001], [4.153, 4.334, 8.456], [4.243, 1.733, 10.531], [5.995, 3.208, 6.446], [0.04, 7.7, 5.992], [4.352, 5.691, 7.596], [3.739, 8.87, 12.723], [7.764, 9.611, 14.32], [7.597, 3.036, 6.341], [9.241, 5.176, 6.102], [2.841, 10.337, 9.347], [10.276, 3.884, 11.014], [7.009, 6.979, 11.444], [9.753, 3.099, 7.812], [10.399, 9.606, 13.803], [5.626, 4.54, 5.582], [3.855, 8.33, 7.896], [4.02, 8.399, 6.266], [4.667, 7.1, 5.53], [5.421, 1.825, 5.842], [1.115, 1.322, 8.022], [3.584, 3.239, 12.587], [2.792, 3.655, 7.857], [5.012, 0.698, 8.192], [2.661, 8.774, 8.918], [3.067, 4.83, 5.462], [6.03, 3.349, 11.666], [8.626, 5.834, 9.157], [0.587, 8.105, 17.834], [5.362, 3.205, 17.989], [2.203, 2.048, 22.537], [2.178, 5.794, 18.868], [4.031, 10.003, 18.41], [5.53, 8.501, 18.522], [7.453, 8.446, 22.11], [2.201, 5.86, 21.015], [0.452, 8.447, 22.113], [0.453, 3.195, 22.112], [7.453, 6.973, 20.722], [7.86, 7.921, 17.617], [0.452, 9.697, 20.528], [9.112, 0.15, 18.83], [0.453, 1.724, 20.722], [5.704, 7.301, 22.536], [0.453, 4.447, 20.53], [5.852, 7.032, 17.231], [9.2, 9.74, 22.483], [0.127, 6.936, 13.33], [2.227, 3.377, 17.786], [0.651, 5.68, 16.72], [9.201, 2.048, 22.536], [7.276, 5.538, 16.852], [3.953, 8.446, 22.113], [7.451, 1.723, 20.722], [5.51, 1.766, 16.344], [5.702, 5.859, 21.014], [7.628, 3.349, 13.87], [2.41, 1.015, 14.365], [5.744, 5.583, 18.892], [4.241, 2.913, 15.256], [2.202, 7.299, 22.538], [6.853, 10.495, 16.634], [5.701, 0.61, 21.012], [9.202, 7.299, 22.538], [5.762, 0.517, 18.91], [4.005, 6.042, 17.007], [3.95, 4.445, 20.531], [0.45, 9.989, 18.327], [7.452, 9.696, 20.526], [2.147, 7.144, 17.006], [3.95, 9.696, 20.529], [0.787, 0.61, 16.768], [2.2, 9.741, 22.486], [2.202, 0.61, 21.013], [0.453, 6.974, 20.723], [9.202, 0.611, 21.011], [5.702, 2.05, 22.537], [5.702, 4.491, 22.488], [7.28, 2.753, 16.585], [9.307, 5.695, 18.825], [7.452, 3.195, 22.113], [3.952, 1.723, 20.723], [9.376, 3.518, 17.559], [3.952, 6.972, 20.726], [7.45, 4.446, 20.529], [2.199, 4.49, 22.489], [7.3, 4.088, 18.202], [9.202, 5.86, 21.013], [7.328, 9.668, 18.442], [0.596, 3.129, 15.225], [3.787, 0.975, 17.015], [2.003, 1.94, 16.08], [3.888, 4.531, 18.387], [9.202, 4.489, 22.486], [5.866, 8.191, 15.56], [8.935, 3.075, 15.372], [5.703, 9.741, 22.485], [0.49, 4.43, 18.352], [9.165, 6.473, 16.819], [3.952, 3.195, 22.114], [3.327, 8.764, 17.004], [9.166, 1.256, 14.686], [1.744, 2.164, 12.806], [3.34, 9.631, 14.56], [8.648, 6.643, 13.547], [2.208, 0.202, 18.992], [0.794, 5.078, 14.191], [2.838, 4.973, 14.498], [9.177, 5.216, 15.049]]}, "structure_after_r2SCAN": {"cell_angstrom": [10.5, 10.5, 28.0], "elements": "O O O O O Si O Si O O O O Si O Si O Si O Si O O O O Si O Si Si Si O Si O O O Si O Si Si O Si Si O O Si O O Si O Si O O O O O O O Si Si O O O O Si O O O O O O Si O O Si O O O O Hf O Hf Hf Hf Hf O O O O O O O Hf O O O O O O Hf O Hf Hf O O O O O O Hf O O O O Hf O Hf O O O Hf O Hf O O O O Hf O O O O O Hf Hf Hf O O Hf Hf O O Hf O Hf Hf Hf O O Mg Tm Mg O Tm O O", "tags": "111010001010100110011111111010010001111111010010001100111010000001000010112111222221212221211121221211112122112121212222221122122212111112112112111111111", "positions_angstrom": [[4.992, 9.716, 10.517], [2.95, 7.961, 10.292], [5.305, 7.215, 11.29], [7.817, 4.798, 8.228], [0.613, 4.075, 12.322], [1.522, 1.25, 6.477], [5.402, 3.393, 7.971], [4.64, 0.647, 6.608], [7.722, 7.973, 12.27], [2.52, 8.545, 5.657], [4.081, 4.365, 10.068], [1.077, 5.396, 6.958], [4.309, 0.39, 9.623], [9.558, 6.74, 8.189], [8.636, 4.002, 7.072], [9.457, 1.058, 9.599], [4.228, 8.438, 11.248], [3.071, 0.876, 6.363], [10.462, 2.067, 8.83], [8.381, 0.451, 12.078], [9.308, 7.92, 15.24], [7.482, 6.728, 9.866], [5.085, 0.408, 14.601], [3.848, 4.187, 13.915], [8.979, 2.902, 11.347], [0.016, 8.253, 14.188], [6.243, 9.842, 15.048], [1.106, 8.886, 6.374], [5.263, 4.881, 13.626], [4.436, 5.568, 5.976], [0.708, 10.421, 5.914], [0.652, 3.101, 9.908], [4.964, 9.688, 5.974], [10.241, 6.297, 6.77], [1.336, 2.779, 5.871], [8.8, 10.592, 13.597], [6.543, 4.238, 12.817], [0.393, 1.103, 11.836], [4.419, 3.185, 11.13], [9.452, 1.314, 11.227], [7.291, 5.542, 12.217], [9.597, 5.23, 10.318], [2.011, 4.146, 6.504], [1.48, 8.134, 14.944], [1.316, 8.785, 8.001], [4.153, 4.334, 8.456], [4.139, 1.743, 10.511], [5.995, 3.208, 6.446], [0.04, 7.7, 5.992], [4.352, 5.691, 7.596], [3.684, 8.864, 12.697], [7.553, 9.736, 14.191], [7.597, 3.036, 6.341], [9.241, 5.176, 6.102], [2.826, 10.337, 9.334], [10.214, 3.897, 10.982], [6.913, 7.0, 11.353], [9.753, 3.099, 7.812], [10.184, 9.713, 13.655], [5.626, 4.54, 5.582], [3.855, 8.33, 7.896], [4.02, 8.399, 6.266], [4.667, 7.1, 5.53], [5.421, 1.825, 5.842], [1.115, 1.322, 8.022], [3.454, 3.329, 12.497], [2.792, 3.655, 7.857], [5.012, 0.698, 8.192], [2.661, 8.774, 8.918], [3.067, 4.83, 5.462], [5.934, 3.321, 11.633], [8.626, 5.834, 9.157], [0.374, 8.276, 17.658], [5.136, 3.399, 17.811], [1.977, 2.229, 22.339], [1.959, 5.981, 18.686], [3.808, 10.173, 18.219], [5.313, 8.671, 18.341], [7.227, 8.626, 21.912], [1.975, 6.04, 20.817], [0.226, 8.627, 21.914], [0.227, 3.376, 21.914], [7.227, 7.153, 20.524], [7.622, 8.093, 17.396], [0.226, 9.878, 20.33], [8.888, 0.312, 18.634], [0.227, 1.905, 20.524], [5.478, 7.481, 22.338], [0.227, 4.628, 20.331], [5.628, 7.211, 17.036], [8.974, 9.92, 22.285], [-0.071, 7.016, 13.165], [2.025, 3.549, 17.633], [0.449, 5.842, 16.534], [8.976, 2.229, 22.338], [7.033, 5.694, 16.674], [3.727, 8.626, 21.915], [7.226, 1.904, 20.524], [5.321, 1.943, 16.174], [5.476, 6.04, 20.816], [7.405, 3.399, 13.845], [2.239, 1.156, 14.227], [5.514, 5.777, 18.712], [4.032, 3.107, 15.141], [1.976, 7.48, 22.34], [6.606, 10.655, 16.454], [5.476, 0.791, 20.814], [8.976, 7.479, 22.339], [5.54, 0.692, 18.717], [3.785, 6.229, 16.826], [3.724, 4.626, 20.333], [0.23, 10.156, 18.137], [7.226, 9.877, 20.328], [1.922, 7.313, 16.817], [3.724, 9.876, 20.331], [0.606, 0.757, 16.589], [1.974, 9.921, 22.288], [1.976, 0.791, 20.815], [0.227, 7.154, 20.525], [8.976, 0.791, 20.813], [5.476, 2.23, 22.339], [5.476, 4.672, 22.29], [7.103, 2.854, 16.518], [9.111, 5.904, 18.647], [7.226, 3.376, 21.914], [3.727, 1.904, 20.525], [9.152, 3.702, 17.457], [3.726, 7.152, 20.528], [7.224, 4.627, 20.331], [1.973, 4.671, 22.291], [7.06, 4.261, 18.044], [8.977, 6.04, 20.815], [7.106, 9.833, 18.24], [0.396, 3.29, 15.188], [3.599, 1.142, 16.844], [1.836, 2.086, 15.916], [3.671, 4.715, 18.189], [8.976, 4.669, 22.288], [5.552, 8.407, 15.384], [8.756, 3.168, 15.291], [5.477, 9.922, 22.287], [0.298, 4.598, 18.164], [8.933, 6.609, 16.649], [3.726, 3.375, 21.915], [3.095, 8.945, 16.81], [8.982, 1.356, 14.58], [1.64, 2.22, 12.617], [3.167, 9.74, 14.454], [8.474, 6.688, 13.456], [1.987, 0.374, 18.804], [0.637, 5.204, 14.099], [2.693, 5.172, 14.335], [8.976, 5.299, 14.927]]}, "notes_on_the_results": {"known_limit": "Where our DFT code holds a lanthanide's 4f shell in the core, it uses pslibrary's PAW files with an added f projector. That projector was set by agreement with VASP, so a repeat in VASP isn't wholly independent. "}, "run_times": ["melt and quench of 2 cells with the learned potential PET-MAD, 64 runs (153 atoms): 1,889 to 3,567 s each on 4 vCPUs (AMD EPYC, Intel Xeon).", "r²SCAN relaxation in our DFT code, 128 runs (153 atoms): 100 to 646 s each on 16 vCPUs (AMD EPYC, Intel Xeon).", "HSE06 single point in our DFT code, 4 runs (153 atoms): 414 to 759 s each on 16 vCPUs (AMD EPYC)."]}